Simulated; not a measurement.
{"formula": "BaTiO3", "space_group": "Pm-3m", "property": "core-level shift in X-ray photoemission", "of": {"line": "Ba 3d", "reference": "barium, in space group 229"}, "method": {"name": "r²SCAN without spin–orbit coupling, with a core electron taken out of one atom in a supercell of 80 atoms, and the valence electrons relaxed (ΔSCF). Our own script subtracts the reference crystal's result", "program": "VASP 6.6.1, with our DFT code and pydefect 0.10.1 for a charged supercell's images", "known_error": "In our tests on 16 lines of oxides with a gap, 11 shifts were 0.4 to 1.5 eV above the measured ones, by 1.1 on average, and the others, which were Ti's and those of the narrow-gap Bi₂O₂Se, were up to 0.8 below them."}, "notes": ["The hole leaves the supercell charged. The screening part includes a correction of +0.34 eV for its periodic images, with the electrons' permittivity of 6.0 that our DFT code gives in r²SCAN.", "Counted from the valence band's top, as the known error's measurements of such crystals are too, a shift tells as much of that top as of the atom's charge. Counted from the Fermi level, as most spectra are, the line would lie higher by up to that top's real distance from the conduction band. The top is r²SCAN's, whose error differs between kinds of state, so a small shift between two crystals with unlike tops may be the functional's.", "A positive shift is a higher binding energy than the reference's. The initial-state part is from the level's depth in the ground state, and the screening part is positive where the hole is screened less well than in the reference. Satellites, vibrations and surfaces are left out.", "The level's depth is from the crystal's own cell, and the screening part from two runs of the supercell with the same settings, with the hole and without. There the hole's atom is a species of its own, and the others may have softer PAW files.", "The reference was calculated at its measured structure.", "The remaining notes are on the crystal's structure and ground state.", "A measured crystal that otherwise matches it is reported with a distortion to a lower symmetry, which the calculated one lacks.", "The crystal lies 9 meV per atom above another structure of this formula, a measured one (COD 9016624) in space group R3m.", "A real form can lie above another if it is made at high pressure or temperature. DFT can also misrank two forms, as r²SCAN puts rutile above anatase, and hcp Co above bcc.", "The gap in r²SCAN is typically 20 to 30% too narrow, by our tests."], "structure": {"cell": {"a": 3.994}, "sites": [["Ba", "1a", 0, 0, 0], ["Ti", "1b", 0.5, 0.5, 0.5], ["O", "3c", 0, 0.5, 0.5]], "relaxed_in": "r²SCAN", "starting_structure": "a calculated one from the Materials Project"}, "values": {"binding_energy_from_the_valence_band_top_eV": 777.02, "binding_energy_shift_eV": -3.48, "initial_state_part_eV": -5.17, "screening_part_eV": 1.68, "counted_from": "the valence band's top", "reference_counted_from": "the Fermi level"}, "ground_state": {"method": "r²SCAN", "program": "our DFT code", "energy_above_hull_meV_per_atom": 9, "magnetic_order": "none"}, "run_times": {"this_property": ["Our DFT code, r²SCAN DFPT permittivity and Born charges with their ground state (5 atoms, 250 k-points, 250-point k-mesh for the density and further k-points of its own for the field's response): 7 s on 4 vCPUs (AMD EPYC).", "pydefect, image-charge correction: 1 s on 4 vCPUs (AMD EPYC).", "Its runs, timed or not, include those on its reference."]}}